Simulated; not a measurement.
{"formula": "CaZnO2", "space_group": "Pna2_1", "property": "electric field gradients and quadrupole couplings", "method": {"name": "r²SCAN", "program": "dft", "known_error": "In our tests on 74 crystals, 83 quadrupole couplings of various elements lay typically 10% from the measured ones, and within 25% four times in five, though small ones can be far off."}, "notes": ["The gradients are for atoms at rest. Vzz is the tensor's principal value of largest size. A coupling is the size of eQVzz/h, for the isotope's tabulated quadrupole moment Q (Stone, IAEA, INDC(NDS)-0833, 2021). A site's number counts its element's sites in the structure's order.", "The remaining notes are on the crystal's structure and ground state.", "The gap in r²SCAN is typically 20 to 30% too narrow, by our tests."], "caution": "Some of these results are doubtful; see the notes after them.", "structure": {"cell": {"a": 6.136, "b": 7.158, "c": 5.151}, "sites": [["Ca", "4a", 0.1047, 0.1218, 0], ["Zn", "4a", 0.0729, 0.6293, 0.019], ["O", "4a", 0.047, 0.6073, 0.4016], ["O", "4a", 0.1031, 0.1405, 0.4508]], "relaxed_in": "r²SCAN", "starting_structure": "a calculated one from the Alexandria database"}, "values": {"sites": {"Ca": {"Vzz_1e21_V_per_m2": 2.17, "asymmetry": 0.17, "isotope": "43Ca", "quadrupole_coupling_size_MHz": 2.14, "highest_NQR_line_MHz": 0.458}, "Zn": {"Vzz_1e21_V_per_m2": -2.12, "asymmetry": 0.64, "Vzz_axis": "at 20° to its shortest bond (to O)", "isotope": "67Zn", "quadrupole_coupling_size_MHz": 6.25, "highest_NQR_line_MHz": 1.76}, "O1": {"Vzz_1e21_V_per_m2": -4.6, "asymmetry": 0.93, "isotope": "17O", "quadrupole_coupling_size_MHz": 2.85, "highest_NQR_line_MHz": 0.763}, "O2": {"Vzz_1e21_V_per_m2": 5.41, "asymmetry": 0.41, "isotope": "17O", "quadrupole_coupling_size_MHz": 3.35, "highest_NQR_line_MHz": 0.975}}}, "ground_state": {"method": "r²SCAN", "program": "dft", "energy_above_hull_meV_per_atom": 91, "magnetic_order": "none"}, "notes_on_the_results": {"notes": ["Where the asymmetry is near 1, Vzz's sign and axis say little.", "The remaining notes are on the crystal's structure and ground state.", "Another structure of this formula, one built by analogy with a form of SrZnO₂, in space group Pnma, lies 57 meV per atom below the crystal."]}, "run_times": {"this_property": ["r²SCAN single point with electric field gradients (16 atoms, 180 k-points): 20 s on 4 vCPUs (AMD EPYC)."]}}